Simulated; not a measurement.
{"material": "amorphous SiO₂/largely crystalline HfO₂ with an oxide layer of 75% Sr and 25% Tc", "family": "dipole layers between amorphous silica and largely crystalline hafnia", "design": {"dopant": "Tc", "codopant": "Sr", "share": 75}, "added_cations_1e14_per_cm2": {"Sr": 5.44, "Tc": 1.81}, "method": "Learned potentials made this structure. NEP89 quenched the two films, and PET-MAD relaxed them, and then, with every mass set to 25 u, melted the middle of the stack at 5000 K, held it at 3200 K for 4.5 ps, cooled it to 1400 K in 9 ps and then to 100 K, and relaxed it. r²SCAN at 500 eV (PAW, Γ point, dipole correction) then relaxed it for up to 12 steps, towards 0.12 eV/Å. Atoms tagged 0 stayed where the potentials put them, and those tagged 2 moved as one body. The undoped stacks' and crystalline oxides' values were calculated beforehand in the DFT code, with the same PAW files. A threshold shift is the vacuum step of a blank, which is the same stack with a layer of HfO₂, less this stack's. In trials with Tc alone, no chain of bonds joined the silica to the hafnia in 8 of 11 cells. The shift of such a cell is that of two separate faces with the oxide between them, and not of a bonded gate stack.", "check_against_measurements": "This method missed its check: for six elements, differences between mean shifts were 0.32 V off, where 0.25 was allowed and predicting no change gives 0.44. That supports a large change's direction, and not its size. The other quantities are unchecked. Measured with Sr alone, in other stacks: the most negative of five caps of unknown dose (Kirsch et al., Applied Physics Letters, 2008), whose shifts were 0.25 to 0.6 V in size (Sivasubramani et al., VLSI Symposium 2007). No measured shift was compared for Tc.", "limits": "There is no silicon channel, gate metal or fixed charge, and the layer was put at the interface by hand. The potentials have no explicit long-range electrostatics. PET-MAD's energies favour large dipoles more than r²SCAN's do, so it probably exaggerates differences between layers. The slab's free faces can set its gap. The melt's height is fixed by an assumed volume for each oxide, which the added thickness mostly repeats.", "note": "This is one small glass. Its step scatters from glass to glass by 0.6 to 1.2 V, depending on the layer, so only the mean of many is a prediction. A state's shares are as the DFT code divides it among the atoms, and another division would give other shares.", "zero_of_the_shifts": "The blank only adds HfO₂ to HfO₂, which should shift nothing, yet its vacuum step lies 0.26 ± 0.05 V from that of the stack with no layer, for an unknown cause. So the zero of these shifts is unsure by about that much, and those from the blank were mostly more negative than the measured ones.", "threshold_shift_of_all_cells_V": {"mean": -0.883, "standard_error": 0.09, "cells": 110, "mean_from_the_stack_with_no_layer": -0.602}, "r2SCAN": {"vacuum_step_hafnia_less_silica_eV": -0.366, "slab_gap_eV": 1.484, "highest_filled_state_shares": {"O": 0.95, "Si": 0.0, "Hf": 0.05, "Sr": 0.0, "Tc": 0.0}, "lowest_empty_state_shares": {"O": 0.5, "Si": 0.0, "Hf": 0.0, "Sr": 0.02, "Tc": 0.48}, "threshold_shift_V": -1.029, "largest_force_left_eV_per_angstrom": 0.438, "dopants": {"Sr": {"effective_coordination_number": 5.25, "oxygen_bond_angstrom": 2.529, "share_of_its_oxygens_on_Si": 0.52, "share_of_its_oxygens_on_Hf": 0.37}, "Tc": {"effective_coordination_number": 4.03, "oxygen_bond_angstrom": 1.727, "share_of_its_oxygens_on_Si": 0.22, "share_of_its_oxygens_on_Hf": 0.11}}, "Si_O_Si_bridges": 43, "oxygens_on_one_Si": 10, "O_O_bonds": 0}, "structure_from_the_learned_potentials": {"cell_angstrom": [10.5, 10.5, 30.0], "elements": "O O Si O Si O O O O O Si Si O O O O O O O Si O O Si O O O O O Si O O O O Si O Si O Si O O Si O O O Si O O O Si O Si Si Si Si Si O O O O O O O O O Si Si Si Si O Si O Si O O O Hf O O O O O O O Hf Hf O O O O O Hf Hf O O O O O O Hf Hf O O Hf O Hf O O Hf Hf O Hf Hf O O Hf O Hf O O Hf O O O O O O Hf O Hf O O Hf O O O Hf O Hf Hf O O Hf Hf O O O Sr Sr O O O Tc O O O Sr Tc O Sr O Sr O Sr O O", "tags": "111011001000011111000100110010101011101010011011010000000011000001111111212212121112222111212211112111111221122112221222212122221122111211222112111111111111111111111", "positions_angstrom": [[0.327, 0.49, 12.891], [10.138, 4.264, 9.326], [1.174, 0.649, 9.28], [2.556, 7.418, 8.744], [9.549, 0.384, 13.91], [7.625, 0.298, 17.11], [2.048, 0.667, 7.917], [3.734, 3.728, 5.983], [1.31, 9.619, 9.865], [0.396, 8.59, 7.699], [4.088, 7.032, 8.393], [5.14, 9.681, 6.864], [4.251, 5.845, 7.306], [9.53, 9.428, 14.537], [2.966, 0.575, 12.561], [6.65, 1.279, 14.962], [0.288, 7.16, 9.937], [1.074, 5.524, 11.926], [7.866, 5.01, 7.594], [4.957, 4.532, 6.668], [5.914, 10.472, 8.066], [8.077, 0.07, 9.574], [1.022, 4.642, 8.557], [4.654, 8.32, 7.603], [3.221, 3.994, 12.047], [4.192, 8.972, 11.602], [7.579, 8.41, 7.895], [7.849, 2.363, 8.333], [7.876, 1.506, 16.035], [9.134, 9.117, 5.822], [9.31, 1.454, 15.172], [1.551, 3.405, 7.645], [7.36, 4.316, 9.952], [1.189, 8.236, 9.047], [5.657, 0.293, 12.783], [10.37, 6.487, 11.388], [3.949, 9.32, 14.258], [7.139, 3.821, 8.413], [3.407, 6.515, 11.587], [9.204, 5.132, 5.451], [2.535, 5.228, 11.239], [6.347, 9.361, 5.789], [3.873, 10.435, 6.191], [2.201, 4.913, 9.647], [4.215, 10.052, 12.857], [7.524, 7.031, 5.708], [6.407, 8.856, 10.238], [10.22, 1.132, 8.776], [2.306, 0.413, 6.333], [1.513, 1.526, 10.611], [7.704, 5.474, 6.046], [7.001, 9.549, 8.889], [0.225, 5.644, 5.839], [2.143, 3.384, 6.103], [7.676, 8.526, 6.269], [5.615, 3.677, 7.884], [6.231, 4.824, 5.639], [2.024, 1.841, 5.6], [4.983, 6.833, 9.706], [8.972, 2.482, 10.699], [0.423, 7.21, 5.383], [0.58, 5.734, 7.432], [1.295, 9.807, 5.667], [1.266, 4.502, 5.274], [0.193, 8.676, 6.107], [5.275, 7.857, 10.993], [8.947, 4.108, 10.419], [8.776, 1.512, 9.374], [9.11, 5.403, 11.384], [6.764, 1.379, 13.295], [8.198, 0.58, 12.972], [1.578, 1.326, 12.232], [9.217, 6.885, 22.891], [4.019, 2.998, 20.854], [7.467, 9.638, 24.665], [5.72, 8.349, 24.285], [3.994, 0.278, 21.068], [2.221, 4.365, 22.702], [2.171, 0.204, 19.1], [3.971, 1.955, 24.724], [2.252, 2.688, 19.039], [5.063, 10.418, 18.732], [8.903, 8.07, 18.923], [9.223, 3.106, 24.289], [0.469, 0.521, 23.191], [5.725, 4.357, 22.705], [0.473, 1.955, 24.718], [6.908, 8.027, 15.233], [0.473, 0.234, 21.115], [9.5, 0.262, 18.987], [9.218, 8.35, 24.284], [9.114, 9.37, 20.498], [3.964, 9.639, 24.659], [7.468, 7.197, 24.712], [1.32, 3.726, 15.38], [4.006, 8.224, 20.868], [7.655, 2.976, 20.581], [7.36, 8.205, 20.859], [7.469, 5.766, 23.185], [0.599, 6.75, 19.12], [7.396, 0.257, 20.595], [3.904, 5.523, 21.093], [5.672, 9.392, 20.418], [0.546, 2.968, 20.979], [2.202, 9.299, 20.549], [3.966, 7.199, 24.711], [3.969, 4.394, 24.657], [3.94, 1.482, 19.45], [0.599, 1.52, 19.569], [0.464, 9.64, 24.656], [3.967, 5.768, 23.185], [7.413, 6.721, 19.43], [7.5, 5.468, 21.056], [7.473, 1.953, 24.726], [3.97, 0.521, 23.197], [0.471, 4.396, 24.653], [5.821, 3.954, 20.562], [5.723, 9.608, 22.707], [2.22, 6.888, 22.887], [5.723, 3.103, 24.292], [2.222, 1.635, 22.903], [0.405, 8.28, 20.546], [5.719, 6.881, 22.895], [5.692, 7.871, 18.897], [2.216, 9.611, 22.701], [9.221, 4.36, 22.702], [2.222, 3.107, 24.287], [5.722, 1.632, 22.91], [3.986, 6.726, 19.491], [1.361, 2.716, 13.045], [9.22, 1.636, 22.905], [7.47, 0.518, 23.198], [0.524, 5.509, 21.002], [2.289, 5.453, 19.044], [9.23, 5.491, 19.098], [2.218, 8.351, 24.281], [5.66, 5.379, 19.187], [7.771, 1.685, 18.94], [0.468, 5.77, 23.18], [7.474, 4.394, 24.66], [9.213, 9.611, 22.705], [9.349, 4.159, 20.594], [2.262, 4.134, 20.588], [0.469, 7.2, 24.707], [7.354, 6.096, 17.191], [5.767, 2.423, 19.059], [7.974, 8.557, 12.666], [5.403, 9.787, 16.382], [0.206, 6.834, 17.22], [7.871, 2.796, 16.977], [8.469, 5.721, 14.713], [7.074, 6.312, 15.503], [2.372, 7.938, 18.979], [3.822, 3.003, 14.592], [10.156, 7.649, 12.428], [9.663, 9.068, 16.899], [2.459, 3.835, 14.09], [5.713, 5.479, 14.93], [5.593, 4.769, 12.108], [2.798, 5.518, 14.202], [9.796, 4.488, 16.845], [9.58, 2.803, 18.914], [2.125, 7.762, 13.255], [6.127, 7.129, 12.132], [6.674, 2.828, 12.75]]}, "structure_after_r2SCAN": {"cell_angstrom": [10.5, 10.5, 30.0], "elements": "O O Si O Si O O O O O Si Si O O O O O O O Si O O Si O O O O O Si O O O O Si O Si O Si O O Si O O O Si O O O Si O Si Si Si Si Si O O O O O O O O O Si Si Si Si O Si O Si O O O Hf O O O O O O O Hf Hf O O O O O Hf Hf O O O O O O Hf Hf O O Hf O Hf O O Hf Hf O Hf Hf O O Hf O Hf O O Hf O O O O O O Hf O Hf O O Hf O O O Hf O Hf Hf O O Hf Hf O O O Sr Sr O O O Tc O O O Sr Tc O Sr O Sr O Sr O O", "tags": "111011001000011111000100110010101011101010011011010000000011000001111111212212121112222111212211112111111221122112221222212122221122111211222112111111111111111111111", "positions_angstrom": [[0.082, 0.496, 12.226], [10.136, 4.264, 9.299], [1.171, 0.658, 9.247], [2.556, 7.418, 8.744], [9.391, 0.506, 13.332], [8.059, 0.682, 16.594], [2.048, 0.667, 7.917], [3.734, 3.728, 5.983], [1.282, 9.636, 9.841], [0.396, 8.59, 7.699], [4.088, 7.032, 8.393], [5.14, 9.681, 6.864], [4.251, 5.845, 7.306], [9.411, 9.627, 14.116], [2.772, 0.306, 12.463], [6.722, 1.547, 14.588], [0.33, 7.16, 9.983], [1.038, 5.269, 11.912], [7.866, 5.01, 7.594], [4.957, 4.532, 6.668], [5.914, 10.472, 8.066], [8.074, 0.072, 9.571], [1.022, 4.642, 8.557], [4.654, 8.32, 7.603], [3.17, 3.736, 12.02], [4.176, 8.849, 11.466], [7.579, 8.41, 7.895], [7.849, 2.363, 8.333], [8.076, 1.843, 15.463], [9.134, 9.117, 5.822], [9.354, 1.745, 14.41], [1.551, 3.405, 7.645], [7.365, 4.355, 9.93], [1.189, 8.236, 9.047], [5.444, 0.142, 12.881], [10.491, 6.42, 11.425], [3.797, 9.082, 14.168], [7.139, 3.821, 8.413], [3.425, 6.267, 11.726], [9.204, 5.132, 5.451], [2.519, 5.049, 11.271], [6.347, 9.361, 5.789], [3.873, 10.435, 6.191], [2.21, 4.882, 9.648], [4.039, 9.828, 12.776], [7.524, 7.031, 5.708], [6.451, 8.817, 10.218], [10.204, 1.141, 8.793], [2.306, 0.413, 6.333], [1.676, 1.609, 10.45], [7.704, 5.474, 6.046], [7.001, 9.549, 8.889], [0.225, 5.644, 5.839], [2.143, 3.384, 6.103], [7.676, 8.526, 6.269], [5.615, 3.677, 7.884], [6.231, 4.824, 5.639], [2.024, 1.841, 5.6], [4.96, 6.797, 9.714], [8.974, 2.534, 10.696], [0.423, 7.21, 5.383], [0.58, 5.734, 7.432], [1.295, 9.807, 5.667], [1.266, 4.502, 5.274], [0.193, 8.676, 6.107], [5.332, 7.819, 10.958], [8.943, 4.159, 10.389], [8.765, 1.53, 9.4], [9.124, 5.479, 11.312], [6.563, 1.325, 12.938], [7.962, 0.529, 12.508], [1.531, 1.217, 12.022], [9.83, 7.334, 22.13], [4.589, 3.458, 20.141], [8.081, 10.086, 23.904], [6.333, 8.797, 23.524], [4.568, 0.727, 20.33], [2.835, 4.814, 21.941], [2.765, 0.678, 18.328], [4.584, 2.404, 23.963], [2.84, 3.172, 18.302], [5.648, 10.899, 18.081], [9.559, 8.494, 18.169], [9.837, 3.555, 23.528], [1.082, 0.97, 22.43], [6.338, 4.805, 21.944], [1.086, 2.404, 23.957], [6.934, 8.153, 14.664], [1.099, 0.682, 20.344], [10.095, 0.706, 18.276], [9.831, 8.798, 23.523], [9.753, 9.81, 19.767], [4.578, 10.088, 23.898], [8.082, 7.646, 23.951], [1.506, 3.391, 15.343], [4.613, 8.668, 20.103], [8.235, 3.454, 19.888], [7.977, 8.67, 20.085], [8.082, 6.215, 22.424], [1.223, 7.213, 18.296], [8.006, 0.718, 19.927], [4.516, 5.968, 20.322], [6.267, 9.848, 19.708], [1.128, 3.427, 20.217], [2.82, 9.77, 19.777], [4.58, 7.648, 23.95], [4.582, 4.843, 23.896], [4.513, 1.974, 18.741], [1.187, 1.998, 18.807], [1.078, 10.089, 23.895], [4.581, 6.217, 22.424], [8.024, 7.19, 18.685], [8.131, 5.939, 20.287], [8.086, 2.402, 23.965], [4.583, 0.97, 22.436], [1.084, 4.844, 23.892], [6.392, 4.428, 19.834], [6.336, 10.056, 21.946], [2.833, 7.336, 22.126], [6.337, 3.552, 23.531], [2.835, 2.084, 22.142], [1.037, 8.724, 19.744], [6.332, 7.33, 22.134], [6.298, 8.347, 18.101], [2.83, 10.06, 21.94], [9.835, 4.809, 21.941], [2.835, 3.556, 23.526], [6.336, 2.081, 22.149], [4.593, 7.184, 18.729], [1.351, 2.458, 13.046], [9.833, 2.084, 22.144], [8.084, 0.967, 22.437], [1.132, 5.974, 20.214], [2.9, 5.932, 18.27], [9.863, 5.951, 18.312], [2.831, 8.8, 23.52], [6.265, 5.85, 18.447], [8.305, 2.111, 18.309], [1.082, 6.219, 22.419], [8.087, 4.842, 23.899], [9.826, 10.059, 21.944], [9.941, 4.624, 19.842], [2.846, 4.612, 19.831], [1.083, 7.648, 23.946], [7.942, 6.423, 16.539], [6.338, 2.894, 18.385], [8.175, 8.448, 12.297], [5.691, 9.965, 15.926], [0.932, 7.312, 16.322], [8.214, 3.192, 16.305], [8.355, 5.805, 13.95], [7.195, 6.483, 14.986], [3.001, 8.426, 18.176], [3.939, 2.507, 14.459], [10.386, 7.511, 12.554], [10.247, 9.678, 16.284], [2.627, 3.453, 14.021], [5.763, 5.598, 14.865], [5.486, 4.791, 12.14], [3.065, 5.11, 14.203], [10.074, 4.815, 16.18], [10.106, 3.246, 18.172], [2.088, 7.346, 13.857], [6.194, 7.094, 12.079], [6.309, 2.647, 12.167]]}, "run_times": ["melt and quench of 2 cells with the learned potential PET-MAD, 64 runs (165 atoms): 2,570 to 5,866 s each on 4 vCPUs (AMD EPYC, Intel Xeon).", "r²SCAN relaxation, 127 runs (165 atoms): 171 to 1,228 s each on 16 vCPUs (AMD EPYC, Intel Xeon).", "HSE06 single point, 4 runs (165 atoms): 699 to 2,235 s each on 16 vCPUs (AMD EPYC, Intel Xeon)."]}